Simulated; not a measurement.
{"formula": "C10H4Cl8N2Zn", "space_group": "P4_2nm", "property": "relaxed structure and formation energy", "method": {"name": "r²SCAN+rVV10", "program": "dft", "known_error": "On molecular and organic crystals with hydrogen in our tests, none with a Hubbard U, it put 14 formation energies 0.1 eV per atom below their measured enthalpies, and made volumes 5% too small, on average. Its competing phases and elements may have used any of our builds. Put on one zero, their energies agreed within 0.13 meV per atom in nine of ten, but about one magnetic run in fifty ended in another state."}, "notes": ["The hull is built from a list of measured and predicted phases of these elements, in the same method. Most of those were relaxed by a learned potential and then loosely by DFT, which in a few left the potential's cell as it was.", "The cohesive energy is relative to free atoms, and not to free molecules.", "An organic compound can lie far above the hull and still keep, since its bonds change only over high barriers.", "The groups are judged by their atoms' distances, and leave out bonds to metals.", "A label such as C1 counts that element's sites, in the structure's order.", "The formation energy is relative to hcp Zn, graphite, N₂ molecules, H₂ molecules and Cl₂ molecules.", "Our list of phases has no other structure of this formula, so none was compared.", "In a crystal of molecules, the gap in r²SCAN+rVV10 was typically 35 to 45% narrower than by G₀W₀ in our tests."], "structure": {"cell": {"a": 12.346, "c": 5.228}, "sites": [["Zn", "2a", 0, 0, 0.0014], ["C", "4c", 0.2004, 0.2004, 0.3691], ["C", "8d", 0.054, 0.1865, 0.6705], ["C", "8d", 0.1053, 0.2423, 0.4753], ["N", "4c", 0.0934, 0.0934, 0.7619], ["H", "8d", 0.0208, 0.7838, 0.7532], ["Cl", "4c", 0.2616, 0.2616, 0.1162], ["Cl", "4c", 0.3857, 0.3857, 0.6801], ["Cl", "8d", 0.0484, 0.3588, 0.3598]], "relaxed_in": "r²SCAN+rVV10", "before_relaxation": {"source": "a measured one from the Crystallography Open Database", "space_group": "P4_2nm", "cell": {"a": 12.44, "c": 5.26}, "sites": [["Zn", "2a", 0, 0, 0], ["C", "4c", 0.2008, 0.2008, 0.3707], ["C", "8d", 0.0547, 0.1862, 0.6685], ["C", "8d", 0.1062, 0.242, 0.4756], ["N", "4c", 0.0933, 0.0933, 0.7591], ["H", "8d", 0.0077, 0.789, 0.7475], ["Cl", "4c", 0.2617, 0.2617, 0.1193], ["Cl", "4c", 0.3868, 0.3868, 0.6798], ["Cl", "8d", 0.0503, 0.3584, 0.3631]]}}, "values": {"formation_energy_eV_per_atom": -0.247, "energy_above_hull_meV_per_atom": 176, "cohesive_energy_eV_per_atom": 4.57, "band_gap_eV": 3.55, "gap_is_direct": false, "least_direct_gap_eV": 3.57, "density_g_per_cm3": 2.09, "volume_Å3_per_atom": 15.94, "magnetic_order": "none", "covalent_groups_of_non_metals_per_formula_unit": {"C5H2Cl3N": 2}, "dimensions_of_bonding": 0, "is_polar": true, "nearest_neighbours_Å": {"C–H": 1.08, "C–N": 1.34, "C–C": 1.39, "C–Cl": 1.7, "Zn–N": 2.06, "Zn–Cl": 2.2}, "neighbours": {"Zn": "2 N at 2.06 Å and 2 Cl at 2.20 Å [ZnN₂Cl₂ tetrahedron, angles 105 to 130°]", "C1 and C3": "2 C at 1.39 to 1.40 Å (118 to 120° apart) and 1 Cl at 1.70 to 1.71 Å", "C2": "1 H at 1.08 Å, 1 N at 1.34 Å and 1 C at 1.39 Å (N–C–C 122°)", "N": "2 C at 1.34 Å (120° apart) and 1 Zn at 2.06 Å", "H": "1 C at 1.08 Å", "Cl1 and Cl3": "1 C at 1.70 to 1.71 Å", "Cl2": "1 Zn at 2.20 Å"}, "lowest_mixture_of_other_formulas": [{"formula": "C", "share_of_atoms": 0.333}, {"formula": "C2Cl6", "space_group": "Pnma", "share_of_atoms": 0.267, "formation_energy_eV_per_atom": -0.301, "structure_is_from": "the Materials Project"}, {"formula": "NH4Cl", "space_group": "P-43m", "share_of_atoms": 0.24, "formation_energy_eV_per_atom": -0.706, "structure_is_from": "the Materials Project"}, {"formula": "ZnCl2", "space_group": "P4_2/nmc", "share_of_atoms": 0.12, "formation_energy_eV_per_atom": -1.424, "structure_is_from": "the Materials Project"}, {"formula": "N2", "space_group": "P4_2/mnm", "share_of_atoms": 0.04, "formation_energy_eV_per_atom": -0.047, "structure_is_from": "the Materials Project"}], "energy_above_that_mixture_meV_per_atom": 176}, "measured": ["Measured at 100 K: a = 12.440 Å and c = 5.260 Å (Chem.Commun., 2012; COD 7107902). The relaxed volume is 2.1% smaller. In the measured cell, the relaxed fractional coordinates put every atom but H within 0.03 Å of its measured place, and every H within 0.18 Å. A measured place of H is often rough, above all where it was found with X-rays, which hardly see H and put it too near the atom that it is bonded to."], "notes_on_the_results": {"notes": ["DFT reaches this structure both by itself and after a learned potential has taken the relaxation's first steps. No distortion of lower symmetry was looked for, except any that an order of spins or orbitals brings, so the crystal may be unstable against one.", "The strongest bonds, judged by their lengths, form separate ZnC₁₀N₂H₄Cl₈ groups, and the shortest contact between those is H–Cl at 2.79 Å. Between atoms other than H it is Cl–Cl at 3.15 Å.", "No moments survive from a start with parallel spins.", "The band gap is indirect, from Z to A. The least direct gap lies at a point near k = (0.33, 0.33, 0.5). Here k is in the reciprocal axes of the conventional cell."]}, "run_times": {"relaxation_and_ground_state": ["The learned potential PET-MAD, first guess at the structure, which DFT may not use (50 atoms): 19 s on 4 vCPUs (AMD EPYC).", "r²SCAN+rVV10 single point, 2 runs (50 atoms, 12 k-points, spin-polarised): 15 to 16 s each on 16 vCPUs (Intel Xeon).", "r²SCAN+rVV10 relaxation, 4 runs (50 atoms): from 10 s (8 k-points, 3 steps) to 21 s (8 k-points, 7 steps) on 16 vCPUs, summing to 59 s.", "r²SCAN+rVV10 single point with band energies, 3 runs (50 atoms, 12 k-points): from 9 s (bands at 9 k-points) to 44 s (bands at 35 k-points) on 16 vCPUs, summing to 65 s.", "Together these used 43 vCPU-minutes."]}}